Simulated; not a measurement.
{"formula": "Pb5Zr4TiO15", "space_group": "P1", "property": "surface energy and band edges", "of": {"face": "(0 1 4)", "terminations": ["PbO8 (out of PbO9), with 9 Pb at 0.25 Å beneath it as cut", "O (out of PbO9), with O at 0.09 Å beneath it as cut"]}, "method": {"name": "r²SCAN on a slab", "program": "dft"}, "notes": ["The cut shares one plane's atoms unevenly between the two sides, and a face that ends in a whole plane can have very different values.", "The slab's two sides differ, so its energy and stress are their means, and any pair of numbers is in the order of the terminations.", "The slab is bare and stoichiometric. A learned potential (PET-OMat) chose its cut.", "The values leave out spin–orbit coupling.", "The remaining notes are on the crystal's structure and ground state.", "In a wide-gap oxide of Ti, V, Nb, Ta, Mo or W, the gap in r²SCAN is typically 0 to 15% below the measured edge of absorption, by our tests."], "caution": "Some of these results are doubtful; see the notes after them.", "structure": {"cell": {"a": 5.825, "b": 5.89, "c": 24.029, "alpha": 83.4, "beta": 90.34, "gamma": 59.96}, "sites": [["Pb", "1a", 0, 0, 0], ["Pb", "1a", 0.0568, 0.8181, 0.2904], ["Pb", "1a", 0.1704, 0.603, 0.5921], ["Pb", "1a", 0.2829, 0.4014, 0.898], ["Pb", "1a", 0.3825, 0.2033, 0.1925], ["Pb", "1a", 0.4654, 0.0055, 0.4911], ["Pb", "1a", 0.5763, 0.8034, 0.795], ["Pb", "1a", 0.6695, 0.6128, 0.0954], ["Pb", "1a", 0.7619, 0.404, 0.3856], ["Pb", "1a", 0.8738, 0.2029, 0.6939], ["Zr", "1a", 0.0475, 0.8492, 0.1472], ["Zr", "1a", 0.146, 0.6434, 0.4446], ["Zr", "1a", 0.252, 0.4439, 0.7493], ["Zr", "1a", 0.4387, 0.0493, 0.3431], ["Zr", "1a", 0.5507, 0.8425, 0.6476], ["Zr", "1a", 0.6589, 0.6446, 0.9517], ["Zr", "1a", 0.8461, 0.2439, 0.5459], ["Zr", "1a", 0.9531, 0.0431, 0.8506], ["Ti", "1a", 0.3514, 0.2534, 0.0488], ["Ti", "1a", 0.7457, 0.4535, 0.2441], ["O", "1a", 0.0075, 0.3999, 0.0098], ["O", "1a", 0.0494, 0.4025, 0.5046], ["O", "1a", 0.0565, 0.9001, 0.5018], ["O", "1a", 0.0794, 0.7062, 0.805], ["O", "1a", 0.1003, 0.2053, 0.2906], ["O", "1a", 0.1144, 0.1938, 0.7932], ["O", "1a", 0.1838, 0.0029, 0.6066], ["O", "1a", 0.2332, 0.0059, 0.1021], ["O", "1a", 0.236, 0.4917, 0.1025], ["O", "1a", 0.2819, 0.2985, 0.4009], ["O", "1a", 0.3147, 0.7889, 0.3877], ["O", "1a", 0.3374, 0.7839, 0.8954], ["O", "1a", 0.4074, 0.5973, 0.2025], ["O", "1a", 0.4556, 0.6014, 0.708], ["O", "1a", 0.4641, 0.0968, 0.7056], ["O", "1a", 0.4781, 0.9216, 0.0047], ["O", "1a", 0.5013, 0.4023, 0.0004], ["O", "1a", 0.5312, 0.3875, 0.4886], ["O", "1a", 0.5855, 0.2047, 0.8101], ["O", "1a", 0.6295, 0.2122, 0.2991], ["O", "1a", 0.6346, 0.6964, 0.2961], ["O", "1a", 0.6763, 0.5018, 0.603], ["O", "1a", 0.712, 0.9907, 0.5895], ["O", "1a", 0.707, 1.0014, 0.0952], ["O", "1a", 0.7881, 0.8005, 0.3994], ["O", "1a", 0.8536, 0.7967, 0.9083], ["O", "1a", 0.8512, 0.2954, 0.9095], ["O", "1a", 0.8807, 0.1157, 0.2015], ["O", "1a", 0.9049, 0.5947, 0.1955], ["O", "1a", 0.9396, 0.5856, 0.6906]], "relaxed_in": "r²SCAN", "starting_structure": "a calculated one from the Materials Project", "slab": {"atoms": 250, "thickness_A": 20.7, "surface_cell": {"a": 5.82, "b": 29.33, "gamma": 89.4}}}, "values": {"mean_surface_energy_J_per_m2": null, "ionisation_energy_eV": null, "electron_affinity_eV": null}, "ground_state": {"method": "r²SCAN", "program": "dft", "energy_above_hull_meV_per_atom": 35, "magnetic_order": "none"}, "notes_on_the_results": {"notes": ["As cut, the slab has an electric field inside, from a polar cut or from charge that passes between its sides, and it wasn't relaxed. Another termination of this face needn't have one. Such a field tilts a slab's levels, and makes its energy depend on its thickness. So its figures are unreliable, and none is given as a value.", "The cut breaks 5.9 Zr–O (2.01 to 2.25 Å) and 4.1 Pb–O (2.45 to 2.77 Å) bonds per nm², besides 6.4 Pb–O (2.80 to 3.09 Å) contacts, for the two new faces together."], "on_the_method": {"known_error": "None applies, since it gives no value."}}, "run_times": {"this_property": ["The learned potential PET-OMat, first guess at the structure, which DFT may not use (50 atoms): 18 s on 4 vCPUs (AMD EPYC).", "The learned potential PET-OMat, screening and relaxations of candidate slabs, 11 runs: from 11 s (at most 128 atoms) to 24 min (at most 200 atoms, 20 faces) on 16 vCPUs, summing to 54 min.", "r²SCAN single point, 24 runs: from 33 s (50 atoms, 24 k-points) to 17 min (100 atoms, 100 k-points, cell with vacuum) on 16 vCPUs, summing to 2.2 h.", "r²SCAN single point, 10 runs (cell with vacuum): from 13 min (250 atoms, 20 k-points) to 40 min (300 atoms, 18 k-points) on 32 vCPUs (Intel Xeon), summing to 4.3 h.", "r²SCAN single point with band energies (50 atoms, 16 k-points, bands at 1 k-point): 48 s on 16 vCPUs (Intel Xeon).", "HSE06 single point with band energies (50 atoms, 16 k-points, bands at 4 k-points): 2.1 min on 32 vCPUs (Intel Xeon).", "Together these used 187 vCPU-hours.", "These runs were for 11 cuts of its faces together."]}}